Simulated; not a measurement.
{"formula": "NbNiRh", "space_group": "Amm2", "property": "optical response and colour of a metal", "method": {"name": "r²SCAN", "program": "dft", "known_error": "In our tests on 21 metals, its reflectance near 633 nm missed the measured one by 4 percentage points in the median, but by 19 to 28 in copper, TiN and AuAl₂, and in an earlier test by 38 in VN."}, "notes": ["The spectrum is that of independent particles, without local fields or spin–orbit coupling. The free electrons' damping isn't calculated, but taken as 0.1 eV. The transitions between bands are smeared by 0.1 eV, and their lifetimes, which would smooth peaks and dips, are left out.", "A reflectance is a flat surface's at normal incidence, and the colour is that of its mirror reflection in daylight. They and ε are means over polarisations. The film is free-standing and has that mean ε, and the sunlight is AM1.5G. The sphere is far smaller than the wavelength, and a value for a range is a mean over photon energy. The dip is the lowest clear local minimum from 390 to 750 nm, and its place is only rough.", "The lowest plasmon is taken as the first energy at which ε₁ rises through zero with an ε₂ under 2, or under 5 if that zero is sharp. The strongest peak of energy loss can lie far higher. Over 8 eV ε₁ often grazes zero, so the plasmon can be many eV wide, and another zero could have counted. Its energy hasn't been tested against measurement."], "values": {"unscreened_plasma_energy_of_free_electrons_eV": 2.5, "least_unscreened_plasma_energy_over_polarisations_eV": 1.9, "polarisation_of_plasmon_and_onset": "along b", "lowest_plasmon_eV": 11.53, "interband_onset_eV": null, "reflectance_percent": {"450 nm": 58, "550 nm": 56, "633 nm": 58, "650 nm": 57}, "permittivity_at_633_nm": {"ε1": 10, "ε2": 32}, "dip_in_reflectance": {"wavelength_nm": 520, "reflectance_percent": 56}, "interband_ε2": {"0.5 eV": 81, "0.75 eV": 61, "1 eV": 45, "1.25 eV": 36, "1.5 eV": 33, "2 eV": 31, "3 eV": 27, "5 eV": 12}, "colour_CIELAB": {"L*": 80, "a*": 2, "b*": -1, "C*": 2}, "sunlight_absorbed_by_an_opaque_piece_percent": 40, "daylight_through_a_10_nm_film_percent": 14, "width_of_hyperbolic_range_eV": 0.0, "absorption_of_a_small_sphere_in_water_um2_per_um3": {"400 to 700 nm": 8.2, "700 to 1350 nm": 3.5}, "mean_interband_ε2_from_800_to_2500_nm": 50}, "structure": {"cell": {"a": 4.246, "b": 2.994, "c": 13.26}, "sites": [["Nb", "2a", 0, 0, 0], ["Nb", "2b", 0.5, 0, 0.2147], ["Ni", "2a", 0, 0, 0.3415], ["Ni", "2b", 0.5, 0, 0.5485], ["Rh", "2a", 0, 0, 0.6698], ["Rh", "2b", 0.5, 0, 0.8788]], "relaxed_in": "r²SCAN", "starting_structure": "a calculated one from the Alexandria database"}, "ground_state": {"method": "r²SCAN", "program": "dft", "energy_above_hull_meV_per_atom": 51, "magnetic_order": "none"}, "notes_on_the_results": {"notes": ["The free electrons' plasma energy is 2.50 eV (2.5 along a, 3.0 along b and 1.9 along c). The plasmon is given for light polarised along b, where the crystal conducts best. That polarisation's ε₁ first rises through zero at 1.29 eV, but with an ε₂ of 36 that is too damped to count as a plasmon. The lowest zero that is sharp, or has little loss, is the plasmon at 11.53 eV.", "For light polarised along b, the ε₂ of the transitions between bands is already over 1 at 0.3 eV, the lowest energy that is looked at, so no onset is given. A clear window, in which it stays under 1 just above the plasmon, is looked for only where the plasmon lies under 5 eV.", "At 633 nm, depending on the polarisation, it reflects 57% along a, 60% along b and 56% along c, a contrast of 4 points.", "The absorption of a small sphere of it in water has no strong, clear peak between 0.5 and 5 eV, but rises to 41 μm² per μm³ by 5 eV. The sphere's plasmon needs ε₁ near −3.5 and a small ε₂.", "From 0.3 eV, the lowest energy that is looked at, to 1.28 eV, ε₁ is negative for one polarisation and positive for another, and that is the widest of several such stretches. But to count as hyperbolic it has to be larger in size than ε₂ in both, and no such range is 0.05 eV wide. Within that stretch it comes nearest at 1.04 eV, where ε is 16 + 36i along a, −9.2 + 49i along b and 14 + 45i along c."]}, "run_times": {"this_property": ["r²SCAN single point with independent-particle optics (6 atoms, 750 k-points, 106 bands, k·p interpolation between the k-points): 3.2 min on 4 vCPUs (Intel Xeon)."]}}